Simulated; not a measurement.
{"formula": "GaSbO4", "space_group": "Cmmm", "property": "dielectric response", "method": {"name": "r²SCAN perturbation theory, at 0 K", "program": "dft", "known_error": "In our tests against measurements, in r²SCAN, electronic permittivities of main-group and closed-shell compounds were typically 4% too high (65 crystals), and static ones under 20 were 4% off (85, mostly measured at room temperature)."}, "notes": ["The indices and the reflectance, at normal incidence, hold well below the gap and above the vibrations, and the polarisability is by Clausius and Mossotti's relation. A single permittivity is a mean over directions, and the single index and the reflectance follow from the mean electronic permittivity. The principal indices are listed lowest first, and the birefringence is their spread.", "Tensors have x along a and y in the plane of a and b, and a Born tensor is that of the atom at its site's listed position, with a row for each direction of the field. An element's sites are numbered in the structure's order.", "The listed frequencies are harmonic, at Γ and transverse, with each degenerate set given once. Stability away from Γ wasn't calculated.", "The values leave out spin–orbit coupling.", "The remaining notes are on the crystal's structure and ground state.", "The gap in r²SCAN is typically 20 to 30% too narrow, by our tests."], "caution": "Some of these results are doubtful; see the notes after them.", "values": {"static_permittivity": 12.1, "electronic_permittivity": 4.09, "ionic_permittivity": 8.0, "refractive_index": 2.02, "principal_refractive_indices": [1.942, 2.043, 2.077], "birefringence": 0.134, "reflectance_below_the_gap": 0.114, "electronic_polarisability_Å3_per_formula_unit": 7.82, "static_permittivity_tensor": [[12.4, 0, 0], [0, 13.3, 0], [0, 0, 10.6]], "electronic_permittivity_tensor": [[4.17, 0, 0], [0, 3.77, 0], [0, 0, 4.31]], "born_charges_e": [{"site": "Ga", "mean": 3.58, "tensor": [[3.38, 0, 0], [0, 3.83, 0], [0, 0, 3.53]]}, {"site": "Sb", "mean": 4.73, "tensor": [[4.94, 0, 0], [0, 3.75, 0], [0, 0, 5.49]]}, {"site": "O1", "mean": -2.09, "tensor": [[-2.83, 0, 0], [0, -1.33, 0], [0, 0, -2.12]]}, {"site": "O2", "mean": -2.06, "tensor": [[-1.34, 0, 0], [0, -2.47, 0], [0, 0, -2.38]]}], "infrared_active_frequencies_cm-1": [173, 239, 256, 292, 359, 445, 591, 607, 642], "permittivity_that_each_adds": [0.01, 2.22, 1.87, 0.51, 0.26, 1.98, 0.11, 0.44, 0.6], "other_optical_frequencies_cm-1": [140, 412, 427, 527, 647, 795], "highest_polar_longitudinal_frequency_cm-1": 796}, "structure": {"cell": {"a": 6.38, "b": 6.614, "c": 3.063}, "sites": [["Ga", "2a", 0, 0, 0], ["Sb", "2c", 0.5, 0, 0.5], ["O", "4h", 0.1935, 0, 0.5], ["O", "4i", 0, 0.3052, 0]], "relaxed_in": "r²SCAN", "starting_structure": "a calculated one from the Materials Project"}, "ground_state": {"method": "r²SCAN", "program": "dft", "energy_above_hull_meV_per_atom": 0, "magnetic_order": "none"}, "notes_on_the_results": {"notes": ["The k-mesh may be coarse for the vibrations. It wasn't refined further, since a small error in their forces would change the static permittivity by under 4%.", "Of the 8.00 that the ions add to the mean permittivity, 2.22 comes from the vibration at 239 cm⁻¹ (kinetic energy 67% Ga and 27% O), 1.98 from that at 445 cm⁻¹ (75% O and 16% Ga) and 1.87 from that at 256 cm⁻¹ (55% O and 45% Ga). The polar vibrations' mean frequency, weighted by what each adds and taken over inverse squares, is 301 cm⁻¹.", "The lowest optical vibration's kinetic energy is 100% O, and the highest one's 100% O.", "The structure's symmetry forbids piezoelectricity."]}, "run_times": {"this_property": ["r²SCAN DFPT Γ-point phonons, permittivity and Born charges with their ground state (6 atoms, 216 k-points, further k-points of its own for the field's response): 58 s on 4 vCPUs (Intel Xeon 6975P-C)."]}}